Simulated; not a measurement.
{"formula": "Y2MgPd3", "space_group": "P-3m1", "property": "relaxed structure and formation energy", "method": {"name": "r²SCAN", "program": "dft", "known_error": "On alloys and other crystals with few anions or none in our tests, it missed measured formation enthalpies by 0.05 eV per atom and volumes by 1.5% on average. Its competing phases and elements may have used any of our builds. Put on one zero, their energies agreed within 0.13 meV per atom in nine of ten, but about one magnetic run in fifty ended in another state."}, "notes": ["A learned potential took the relaxation's first steps, and DFT finished it. No distortion of lower symmetry was looked for, except any that an order of spins or orbitals brings, so the crystal may be unstable against one.", "The hull is built from a list of measured and predicted phases of these elements, in the same method. Most of those were relaxed by a learned potential and then loosely by DFT, which in a few left the potential's cell as it was.", "In our tests the cohesive energies of 22 transition metals missed by 0.4 eV per atom on average, and a compound carries its elements' errors in proportion.", "The states at the Fermi level are averaged over about 0.1 eV.", "A label such as Y1 counts that element's sites, in the structure's order.", "The formation energy is relative to hcp Y (ferromagnetic in r²SCAN, unlike the real metal; the moments lower that metal by about 40 meV per Y atom), hcp Mg and fcc Pd (ferromagnetic in r²SCAN, unlike the real metal; the moments lower that metal by about 10 meV per Pd atom).", "Our list of phases has no other structure of this formula, so none was compared."], "structure": {"cell": {"a": 4.837, "c": 11.731}, "sites": [["Y", "1a", 0, 0, 0], ["Y", "1b", 0, 0, 0.5], ["Y", "2d", "1/3", "2/3", 0.1805], ["Mg", "2d", "1/3", "2/3", 0.6647], ["Pd", "2c", 0, 0, 0.2529], ["Pd", "2d", "1/3", "2/3", 0.4257], ["Pd", "2d", "1/3", "2/3", 0.9148]], "relaxed_in": "r²SCAN", "before_relaxation": {"source": "a calculated one from the Alexandria database", "space_group": "P-3m1", "cell": {"a": 4.869, "c": 11.803}, "sites": [["Y", "1a", 0, 0, 0], ["Y", "1b", 0, 0, 0.5], ["Y", "2d", "1/3", "2/3", 0.179], ["Mg", "2d", "1/3", "2/3", 0.6649], ["Pd", "2c", 0, 0, 0.2522], ["Pd", "2d", "1/3", "2/3", 0.4244], ["Pd", "2d", "1/3", "2/3", 0.9136]]}}, "values": {"formation_energy_eV_per_atom": -0.822, "energy_above_hull_meV_per_atom": 31, "cohesive_energy_eV_per_atom": 4.53, "band_gap_eV": 0.0, "states_at_fermi_level_per_eV_per_atom": 0.48, "unenhanced_sommerfeld_coefficient_mJ_per_K2_per_mol_of_atoms": 1.14, "density_g_per_cm3": 7.28, "volume_Å3_per_atom": 19.81, "magnetic_order": "none", "dimensions_of_bonding": 3, "is_polar": false, "nearest_neighbours_Å": {"Mg–Pd": 2.8, "Y–Pd": 2.88}, "neighbours": {"Y1": "8 Pd at 2.97 Å and 6 Y at 3.50 Å", "Y2": "8 Pd (2 at 2.90 and 6 at 2.93 Å) and 6 Mg at 3.40 Å", "Y3": "8 Pd at 2.88 to 3.12 Å, 3 Mg at 3.33 Å and 3 Y at 3.50 Å", "Mg": "8 Pd at 2.80 to 2.99 Å and 6 Y (3 at 3.33 and 3 at 3.40 Å)", "Pd1": "5 Y (1 at 2.90, 3 at 2.92 and 1 at 2.97 Å), 3 Mg at 2.96 Å and 6 Pd (3 at 3.42 and 3 at 3.45 Å)", "Pd2": "4 Mg (1 at 2.80 and 3 at 2.99 Å), 4 Y (1 at 2.88 and 3 at 2.93 Å) and 3 Pd at 3.29 Å", "Pd3": "1 Mg at 2.93 Å, 7 Y (3 at 2.97, 3 at 3.01 and 1 at 3.12 Å) and 6 Pd (3 at 3.42 and 3 at 3.43 Å)"}, "lowest_mixture_of_other_formulas": [{"formula": "YPd", "space_group": "Cmcm", "share_of_atoms": 0.667, "formation_energy_eV_per_atom": -0.921, "structure_is_from": "the Materials Project"}, {"formula": "MgPd", "space_group": "Pm-3m", "share_of_atoms": 0.333, "formation_energy_eV_per_atom": -0.717, "structure_is_from": "the Materials Project"}], "energy_above_that_mixture_meV_per_atom": 31}, "notes_on_the_results": {"notes": ["The relaxed crystal is itself among the listed phases, one from Alexandria.", "No lower state came from starting with parallel or opposed spins."]}, "run_times": {"relaxation_and_ground_state": ["The learned potential PET-MAD, first guess at the structure, which DFT may not use (12 atoms): 13 s on 4 vCPUs (AMD EPYC).", "r²SCAN single point, 9 runs (12 atoms): from 8 s (144 k-points, light settings) to 18 s (450 k-points) on 4 vCPUs (AMD EPYC), summing to 2.0 min.", "r²SCAN single point, 2 runs (24 atoms, 72 k-points, spin-polarised, light settings): 17 to 20 s each on 16 vCPUs (AMD EPYC).", "r²SCAN relaxation (12 atoms, 243 k-points, 4 steps): 11 s on 16 vCPUs (AMD EPYC).", "r²SCAN single point with band energies (12 atoms, 243 k-points, bands at 139 k-points): 13 s on 16 vCPUs (AMD EPYC).", "Together these used 25 vCPU-minutes."]}}